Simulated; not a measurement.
{"formula": "NaMnVO4", "space_group": "Pnma", "property": "magnetic ground state among collinear orders", "method": {"name": "r²SCAN+U (U = 1.7 eV on Mn and 1 eV on V)", "program": "dft", "known_error": "On oxides and halides with a U in our tests, it told rightly whether a magnet has a net moment or is an antiferromagnet in 158 of 184, missed measured ordered moments by 0.3 μB on average, and gave an order to 10 of 11 that really have none. Its competing phases and elements may have used one too. Put on one zero, their energies agreed within 0.13 meV per atom in nine of ten, but about one magnetic run in fifty ended in another state."}, "notes": ["The moments are spins alone, and a site's is that within a sphere whose radius is about 0.4 of its atom's shortest bond.", "In our tests on oxides of divalent Mn or Ni, the gap in r²SCAN with a U was mostly too narrow, by up to 1.8 eV."], "caution": "Some of these results are doubtful; see the notes after them.", "values": {"magnetic_order": "antiferromagnetic", "kind_of_order_is_decided_in_this_method": true, "net_moment_μB_per_formula_unit": 0.0, "site_moments_μB": {"Mn": [4.13, -4.13]}, "list_of_orders": [{"order": "the ground state's order (spins opposed in all of the Mn–Mn pairs at 3.43 Å, all at 5.29 Å and half at 5.46 Å)", "energy_meV_per_magnetic_atom": -5.0}, {"order": "spins opposed in all of the Mn–Mn pairs at 3.43 Å, none at 5.29 Å and all at 5.46 Å", "energy_meV_per_magnetic_atom": -3.8}, {"order": "spins opposed in all of the Mn–Mn pairs at 3.43 Å, none at 5.29 Å and half at 5.46 Å", "energy_meV_per_magnetic_atom": -3.8}, {"order": "spins opposed in all of the Mn–Mn pairs at 3.43 Å, none at 5.29 Å and none at 5.46 Å", "energy_meV_per_magnetic_atom": -3.8}, {"order": "parallel spins", "energy_meV_per_magnetic_atom": 0}]}, "structure": {"cell": {"a": 9.549, "b": 6.856, "c": 5.29}, "sites": [["Na", "4c", 0.1472, 0.25, 0.4859], ["Mn", "4a", 0, 0, 0], ["V", "4c", 0.3199, 0.25, 0.9801], ["O", "4c", 0.1375, 0.25, 0.9396], ["O", "4c", 0.3774, 0.25, 0.2911], ["O", "8d", 0.1149, 0.5535, 0.3265]], "relaxed_in": "r²SCAN+U (U = 1.7 eV on Mn and 1 eV on V)", "starting_structure": "a measured one from the Crystallography Open Database"}, "ground_state": {"method": "r²SCAN+U", "program": "dft", "energy_above_hull_meV_per_atom": 0}, "notes_on_the_results": {"notes": ["By their coarse meshes of k-points, the list's energies can be several meV off.", "Spins are opposed in all of the Mn–Mn pairs at 3.43 Å.", "This is the lowest state found from 15 collinear starts. The list's distances and energies, per Mn, are from rougher runs with fewer k-points, on the structure relaxed from parallel spins. With the full k-points, and relaxed only where that promised a gain, this state lies 5.0 meV per Mn below parallel spins. Relaxing this order promised next to no gain, so its structure is the one to which the parallel start relaxed. The list leaves out further states, from −3.0 up."]}}